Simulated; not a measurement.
{"formula": "Ba3AgUS6", "space_group": "R-3c", "property": "altermagnetism and spin splitting", "method": {"name": "r²SCAN+rVV10", "program": "dft", "known_error": "Its classing of a given order agreed with a second analysis for all 137 antiferromagnets in our tests, so it is as sure as the calculated order and structure."}, "notes": ["The values leave out spin–orbit coupling.", "The remaining notes are on the crystal's structure and ground state.", "A partly filled 5f shell has several states in r²SCAN, and a calculation can end in one that is up to 0.1 eV per atom above the lowest, with another gap and another ranking of the magnetic orders.", "The moments on uranium are the spins alone, without the orbital moment, which opposes the spin and is usually as large or larger. The real moments on uranium, and their order, may be quite different, or they may vanish.", "r²SCAN puts the filled 5f levels of uranium too high and the empty ones too low, so the real gap may be much wider than r²SCAN's.", "With spin–orbit coupling a gap in r²SCAN+rVV10 is usually too narrow, so it needn't be nearer the real one than the gap without.", "r²SCAN+rVV10 can choose the wrong magnetic order, or give one to a crystal that really has none."], "caution": "Some of these results are doubtful; see the notes after them.", "values": {"is_altermagnet": false, "largest_spin_moment_within_a_sphere_μB": 1.16, "best_other_order_less_best_altermagnet_meV_per_magnetic_atom": -0.4}, "structure": {"cell": {"a": 12.209, "c": 13.889}, "sites": [["Ag", "6a", 0, 0, 0.25], ["Ba", "18e", 0.374, 0, 0.25], ["U", "6b", 0, 0, 0], ["S", "36f", 0.0263, 0.1848, 0.3895]], "relaxed_in": "r²SCAN+rVV10", "starting_structure": "a calculated one from the Materials Project"}, "ground_state": {"method": "r²SCAN+rVV10", "program": "dft", "energy_above_hull_meV_per_atom": 0, "magnetic_order": "antiferromagnetic"}, "notes_on_the_results": {"notes": ["In the calculated order, spins are parallel out to 6.94 Å, and opposed in 2/3 of the U–U pairs at 7.42 Å and in 2/3 at 8.43 Å. The real crystal's pattern can be another.", "It isn't an altermagnet, since a translation takes one spin's atoms to the other's, which makes the two spins' bands the same at every k-point. Of the orders that were searched, the best altermagnet lies within 0.5 meV per U of it, which is too close to rank. That compares the best order of each sort on the structure and k-points of the search's rougher runs, and so leaves out what each gains by relaxing.", "The remaining notes are on the crystal's structure and ground state.", "The ground state's band edges weren't searched for again with spin–orbit coupling, so its gap with that may be too wide."]}}